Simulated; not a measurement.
{"formula": "Ti4AuGeN2", "space_group": "P-6m2", "property": "Bader charges", "method": {"name": "r²SCAN, with Bader's analysis of the density", "program": "our DFT code", "known_error": "In our tests on over 100 crystals, our DFT code's and VASP's mean charges of an element differed by 0.01 e in the median, and by about 0.3 e at most, in perchlorates, where our DFT code's match a calculation with all the electrons."}, "notes": ["Sites are numbered by element in the order of the structure's list, and are given only where an element's atoms differ by 0.05 e or more.", "A Bader charge is not an oxidation state: in a salt it's usually smaller, and in an alloy it also counts how the atoms share the space.", "Our own script averages the atoms' charges, and gives any maximum of the density on a bond between two like atoms of a non-metal or metalloid to those atoms.", "Electrons between the atoms, as in an electride, count as an atom's unless the density has a maximum there.", "The values leave out spin–orbit coupling."], "values": {"mean_charges_e": {"Ti": 1.52, "Au": -1.21, "Ge": -1.08, "N": -1.9}, "charges_of_unlike_sites_e": {"Ti1": 1.47, "Ti2": 1.58}, "mean_basin_volumes_Å3": {"Ti": 9.4, "Au": 23.2, "Ge": 20.7, "N": 11.4}}, "structure": {"cell": {"a": 3.028, "c": 13.129}, "sites": [["Ti", "2g", 0, 0, 0.3435], ["Ti", "2h", "1/3", "2/3", 0.17], ["Au", "1a", 0, 0, 0], ["Ge", "1d", "1/3", "2/3", 0.5], ["N", "2i", "2/3", "1/3", 0.2545]], "relaxed_in": "r²SCAN", "starting_structure": "a calculated one from the Open Quantum Materials Database"}, "ground_state": {"method": "r²SCAN", "program": "our DFT code", "energy_above_hull_meV_per_atom": 53, "magnetic_order": "none"}, "run_times": {"this_property": ["Our DFT code, r²SCAN single point with Bader charges (8 atoms, 1,024 k-points): 22 s on 4 vCPUs (AMD EPYC)."]}}